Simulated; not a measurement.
{"formula": "C10H18O3", "space_group": "P-1", "property": "spin–orbit splittings at the band edges", "method": {"name": "r²SCAN with spin–orbit coupling", "program": "dft", "known_error": "In our tests on 11 semiconductors with no atom heavier than tellurium, r²SCAN's split-off energies were typically 5% under the measured ones (in Carrier and Wei, arXiv:cond-mat/0403409), while its gaps are usually too narrow, and its spin splittings have had only one test against measurement (Sakano et al., arXiv:1205.3005)."}, "notes": ["The bands, and so the gap, were made self-consistent with spin–orbit coupling, with no atom moved.", "The crystal has an inversion, which with time reversal keeps every level twofold, so no band's spins are split.", "Coordinates of k are in the reciprocal axes of the conventional cell.", "The remaining notes are on the crystal's structure and ground state.", "In a crystal of molecules, the gap in r²SCAN+rVV10 was typically 35 to 45% narrower than by G₀W₀ in our tests."], "structure": {"cell": {"a": 5.62, "b": 6.119, "c": 15.518, "alpha": 88.33, "beta": 92.39, "gamma": 63.1}, "sites": [["C", "2i", 0.011, 0.293, 0.4166], ["C", "2i", 0.1954, 0.5861, 0.7381], ["C", "2i", 0.2361, 0.6164, 0.643], ["C", "2i", 0.2398, 0.8667, 0.0974], ["C", "2i", 0.2814, 0.4143, 0.9201], ["C", "2i", 0.3529, 0.7104, 0.2972], ["C", "2i", 0.4092, 0.0523, 0.8284], ["C", "2i", 0.4555, 0.3635, 0.6224], ["C", "2i", 0.4777, 0.4207, 0.7793], ["C", "2i", 0.4813, 0.2536, 0.8566], ["H", "2i", 0.0647, 0.4985, 0.7438], ["H", "2i", 0.0997, 0.7614, 0.7682], ["H", "2i", 0.1241, 0.2369, 0.5381], ["H", "2i", 0.0753, 0.4922, 0.8929], ["H", "2i", 0.0895, 0.9866, 0.1395], ["H", "2i", 0.1802, 0.7288, 0.0762], ["H", "2i", 0.2155, 0.1274, 0.7923], ["H", "2i", 0.2346, 0.9787, 0.0404], ["H", "2i", 0.2017, 0.6487, 0.3083], ["H", "2i", 0.3223, 0.7437, 0.6336], ["H", "2i", 0.2947, 0.3075, 0.9795], ["H", "2i", 0.3222, 0.5665, 0.9376], ["H", "2i", 0.2492, 0.9097, 0.2871], ["H", "2i", 0.3994, 0.9469, 0.8852], ["H", "2i", 0.4832, 0.0347, 0.6099], ["H", "2i", 0.4416, 0.0757, 0.2123], ["H", "2i", 0.4492, 0.6318, 0.4369], ["H", "2i", 0.5577, 0.5401, 0.8056], ["O", "2i", 0.0379, 0.7265, 0.5022], ["O", "2i", 0.2332, 0.2451, 0.3923], ["O", "2i", 0.3354, 0.1995, 0.6142]], "relaxed_in": "r²SCAN+rVV10", "starting_structure": "a measured one from the Crystallography Open Database"}, "values": {"r²SCAN_gap_without_the_coupling_eV": 5.42, "r²SCAN_gap_with_the_coupling_eV": 5.42, "valence_top_at": "zone-boundary point k = (0.5, 0, −0.5)", "conduction_bottom_at": "near k = (0.49, 0.49, −0.51)", "valence_spin_splitting_meV": 0, "valence_spin_splitting_coefficient_α_eV_Å": 0, "conduction_spin_splitting_meV": 0, "conduction_spin_splitting_coefficient_α_eV_Å": 0}, "ground_state": {"method": "r²SCAN+rVV10", "program": "dft", "energy_above_hull_meV_per_atom": 88, "magnetic_order": "none"}, "notes_on_the_results": {"notes": ["Without the coupling, neither edge is a threefold level that lies clear of the other bands, so no split-off energy is given.", "The remaining notes are on the crystal's structure and ground state.", "Its volume ends 8% smaller than in the measured structure from which it began. The calculation leaves out thermal and zero-point expansion."]}, "run_times": {"this_property": ["r²SCAN single point, 2 runs (62 atoms): 7 s (24 k-points) and 16 s (96 k-points) on 16 vCPUs (AMD EPYC).", "r²SCAN single point with band energies, 3 runs (62 atoms, 24 k-points): from 10 s (bands at 15 k-points) to 22 s (bands at 102 k-points) on 16 vCPUs (AMD EPYC), summing to 44 s.", "r²SCAN+SOC single point with band energies (62 atoms, 24 k-points, with a search for the band edges over many further k-points): 28 s on 16 vCPUs (AMD EPYC).", "Together these used 25 vCPU-minutes."]}}